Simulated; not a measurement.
{"formula": "Y4PtAl3", "space_group": "Pmm2", "property": "magnetic ground state among collinear orders", "method": {"name": "r²SCAN", "program": "dft", "known_error": "On metals with no moment on V to Ni or in an f shell in our tests, it told rightly whether a magnet has a net moment or is an antiferromagnet in 4 of 7, gave moments to 7 of 18 that have no magnetic order, and made weak magnets' moments several times too large. Its competing phases and elements may have used any of our builds. Put on one zero, their energies agreed within 0.13 meV per atom in nine of ten, but about one magnetic run in fifty ended in another state."}, "notes": ["The moments are spins alone, and a site's is that within a sphere whose radius is about 0.4 of its atom's shortest bond.", "A label such as Y2 counts that element's sites, in the structure's order.", "The values with spin–orbit coupling rest on a further run, with no atom moved and the spins started along c. All the others leave it out.", "The polarisation is averaged over about 0.1 eV."], "caution": "Some of these results are doubtful; see the notes after them.", "structure": {"cell": {"a": 3.881, "b": 4.393, "c": 11.329}, "sites": [["Y", "1a", 0, 0, 0], ["Y", "1b", 0, 0.5, 0.3143], ["Y", "1c", 0.5, 0, 0.5276], ["Y", "1d", 0.5, 0.5, 0.8017], ["Pt", "1a", 0, 0, 0.7314], ["Al", "1b", 0, 0.5, 0.5916], ["Al", "1c", 0.5, 0, 0.2271], ["Al", "1d", 0.5, 0.5, 0.0908]], "relaxed_in": "r²SCAN", "starting_structure": "a calculated one from the Alexandria database"}, "values": {"magnetic_order": "ferromagnetic", "kind_of_order_is_decided_in_this_method": false, "net_moment_μB_per_formula_unit": 0.41, "magnetisation_T": 0.024, "site_moments_μB": {"Y2": 0.06, "Y3": 0.07}, "spin_polarisation_at_fermi_level_percent": 3, "with_spin_orbit": {"net_spin_moment_μB_per_formula_unit": 0.5}, "without_it_on_the_same_k_points": {"net_spin_moment_μB_per_formula_unit": 0.48}, "list_of_orders": [{"order": "parallel spins", "energy_meV_per_magnetic_atom": 0}, {"order": "no moments", "energy_meV_per_magnetic_atom": 6.9}]}, "ground_state": {"method": "r²SCAN", "program": "dft", "energy_above_hull_meV_per_atom": 38}, "notes_on_the_results": {"notes": ["By their coarse meshes of k-points, the list's energies can be several meV off.", "The magnetic order is undecided, since a rougher run with opposed spins, which are slight within the atomic spheres, ended near or below parallel spins and wasn't followed up. The values are for the lowest of the other states. DFT often gives a metal weak moments that the real one lacks, so this one's may not be real.", "No state is clearly lower than this one, of those found from seven collinear starts. The list's distances and energies, per magnetic atom, are from rougher runs with fewer k-points, on the structure relaxed from parallel spins. With the two compared states relaxed and with the full k-points, the best other state lies 5.5 meV per magnetic atom higher. One rougher run, whose opposed spins are slight within the atomic spheres, ended 0.2 meV per magnetic atom below parallel spins, and isn't counted among the other states. So parallel spins may lead by less or not at all. The atoms that count as magnetic here are half of the Y."]}}